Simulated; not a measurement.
{"formula": "C12H12BrIO2", "space_group": "P-1", "property": "Bader charges", "method": {"name": "r²SCAN+rVV10, with Bader's analysis of the density", "program": "our DFT code", "known_error": "In our tests on over 100 crystals, our DFT code's and VASP's mean charges of an element differed by 0.01 e in the median, and by about 0.3 e at most, in perchlorates, where our DFT code's match a calculation with all the electrons."}, "notes": ["Sites are numbered by element in the order of the structure's list, and are given only where an element's atoms differ by 0.05 e or more.", "A Bader charge is not an oxidation state: in a salt it's usually smaller, and in an alloy it also counts how the atoms share the space.", "Our own script averages the atoms' charges, and gives any maximum of the density on a bond between two like atoms of a non-metal or metalloid to those atoms.", "The values leave out spin–orbit coupling.", "The remaining notes are on the crystal's structure and ground state.", "In a crystal of molecules, the gap in r²SCAN+rVV10 was typically 35 to 45% narrower than by G₀W₀ in our tests.", "With spin–orbit coupling a gap in r²SCAN+rVV10 is usually too narrow, so it needn't be nearer the real one than the gap without."], "values": {"mean_charges_e": {"C": 0.13, "H": 0.07, "O": -1.19, "I": 0.05, "Br": -0.08}, "charges_of_unlike_sites_e": {"C1": -0.02, "C2": 1.64, "C3": 0.45, "C4": -0.02, "C5": 0.01, "C6": -0.02, "C7": -0.02, "C8": -0.24, "C9": -0.06, "C10": -0.14, "C11": -0.03, "C12": 0.0, "H1": 0.08, "H2": 0.06, "H3": 0.07, "H4": 0.1, "H5": 0.03, "H6": 0.09, "H7": 0.05, "H8": 0.07, "H9": 0.02, "H10": 0.08, "H11": 0.09, "H12": 0.13, "O1": -1.14, "O2": -1.24}, "mean_basin_volumes_Å3": {"C": 9.9, "H": 6.4, "O": 15.3, "I": 48.6, "Br": 37.0}}, "structure": {"cell": {"a": 7.779, "b": 8.811, "c": 10.703, "alpha": 104.25, "beta": 109.77, "gamma": 101.25}, "sites": [["C", "2i", 0.0063, 0.2395, 0.1877], ["C", "2i", 0.0181, 0.3095, 0.4288], ["C", "2i", 0.0412, 0.325, 0.6605], ["C", "2i", 0.0471, 0.8466, 0.3475], ["C", "2i", 0.0901, 0.2083, 0.0925], ["C", "2i", 0.1174, 0.2892, 0.3325], ["C", "2i", 0.2016, 0.4287, 0.8014], ["C", "2i", 0.2082, 0.8865, 0.3027], ["C", "2i", 0.2485, 0.9429, 0.4557], ["C", "2i", 0.2859, 0.2291, 0.1439], ["C", "2i", 0.3149, 0.3142, 0.3818], ["C", "2i", 0.4012, 0.2854, 0.2876], ["H", "2i", 0.0046, 0.167, 0.9801], ["H", "2i", 0.0559, 0.0862, 0.6782], ["H", "2i", 0.0696, 0.6154, 0.3688], ["H", "2i", 0.1465, 0.7781, 0.8495], ["H", "2i", 0.1467, 0.443, 0.8836], ["H", "2i", 0.2109, 0.9772, 0.2508], ["H", "2i", 0.2615, 0.5498, 0.799], ["H", "2i", 0.2831, 0.0735, 0.5086], ["H", "2i", 0.3146, 0.3708, 0.8277], ["H", "2i", 0.3212, 0.878, 0.5197], ["H", "2i", 0.4014, 0.3544, 0.4942], ["H", "2i", 0.446, 0.6968, 0.6751], ["O", "2i", 0.1263, 0.3125, 0.5571], ["O", "2i", 0.1443, 0.6811, 0.6066], ["I", "2i", 0.3194, 0.7043, 0.215], ["Br", "2i", 0.397, 0.1717, 0.0134]], "relaxed_in": "r²SCAN+rVV10", "starting_structure": "a measured one from the Crystallography Open Database"}, "ground_state": {"method": "r²SCAN+rVV10", "program": "our DFT code", "energy_above_hull_meV_per_atom": 215, "magnetic_order": "none"}, "notes_on_the_results": {"notes": ["The basins leave out 2% of the cell, where the density is under 0.001 electrons per bohr³."]}, "run_times": {"this_property": ["Our DFT code, r²SCAN+rVV10 single point with Bader charges (56 atoms, 72 k-points): 40 s on 16 vCPUs (AMD EPYC)."]}}